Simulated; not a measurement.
{"formula": "RhGe", "space_group": "Pnma", "property": "relaxed structure and ground state", "method": {"name": "optB88-vdW", "program": "VASP 6.6.1", "in_general": "The crystal is relaxed with density functional theory in VASP, a plane-wave PAW code, using optB88-vdW, a nonlocal van der Waals functional, with spin. DFT starts from a learned potential's guess (PET-MAD or PET-OMat) where that lies near the starting structure, and from the starting structure too where the guess goes far. A few collinear magnetic orders are tried wherever a moment survives, and the relaxation keeps the starting symmetry unless such an order lowers it. All this is at 0 K, for perfectly ordered crystals, without zero-point energy, spin–orbit coupling or a Hubbard U. VASP gives the energies, forces and stresses, and our own optimiser moves the atoms and the cell, with the stress corrected for the finite cutoff."}, "structure": {"cell": {"a": 5.693, "b": 3.404, "c": 6.432}, "sites": [["Rh", "4c", 0.0052, 0.25, 0.205], ["Ge", "4c", 0.1956, 0.25, 0.5692]], "relaxed_in": "optB88-vdW", "starting_structure": "a measured one from the Crystallography Open Database", "before_relaxation": {"space_group": "Pnma", "cell": {"a": 5.7, "b": 3.25, "c": 6.48}, "sites": [["Rh", "4c", 0.007, 0.25, 0.202], ["Ge", "4c", 0.191, 0.25, 0.564]]}}, "values": {"volume_Å3_per_atom": 15.58, "density_g_per_cm3": 9.35, "formation_energy_eV_per_atom": -0.501, "band_gap_eV": 0.0, "magnetic_order": "none"}, "measured": ["Measured at an unlisted temperature: a = 5.700 Å, b = 3.250 Å and c = 6.480 Å (Wyckoff, Crystal Structures, volume 1, 1963; COD 9008941). The relaxed volume is 3.8% larger. In the measured cell, the relaxed fractional coordinates put every atom within 0.05 Å of its measured place."], "notes_on_the_results": {"notes": ["Relaxed RhGe: space group Pnma, 8 atoms in the primitive cell, 15.58 Å³ per atom, 9.35 g/cm³", "Neighbours: Rh has 6 Ge at 2.49 to 2.58 Å and 4 Rh (2 at 2.90 and 2 at 3.14 Å). Ge has 6 Rh at 2.49 to 2.58 Å and 2 Ge at 2.94 Å.", "Formation energy: −0.501 eV per atom, from fcc Rh (space group Fm-3m) and Ge (space group Fd-3m).", "Magnetism: no moments. No lower state came from starting with parallel spins.", "Band gap (optB88-vdW): none, so it is a metal. The density of states at the Fermi level, averaged over about 0.1 eV, is 0.49 per eV per atom."]}, "run_times": {"this_calculation": ["VASP, optB88-vdW single point, 4 runs (8 atoms): from 42 s (54 k-points, spin-polarised, light settings) to 1.9 min (360 k-points) on 16 vCPUs, summing to 5.3 min.", "The learned potential PET-OMat, finite-difference Hessian to precondition DFT's relaxation, 2 runs (8 atoms): 10 to 13 s each on 4 vCPUs (AMD EPYC).", "VASP, optB88-vdW relaxation, 2 runs (8 atoms): 5.6 min (168 k-points, 6 steps) and 5.7 min (360 k-points, 4 steps) on 16 vCPUs (AMD EPYC).", "VASP, optB88-vdW single point with band energies (8 atoms, 360 k-points, bands at 186 k-points): 3.4 min on 16 vCPUs (AMD EPYC).", "Together these used 5.3 vCPU-hours."]}}